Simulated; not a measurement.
{"property": "adsorption energy", "adsorbate": "SOCl2", "adsorbate_name": "thionyl chloride", "adsorbate_formula": "Cl2OS", "surface": "bare cubic TaN(100), distorted", "series": ["Adsorption of chlorinating gases on bare cubic TaN(100), distorted, changing the gas", "Adsorption of compounds of S on bare cubic TaN(100), distorted, changing the ligands"], "definition": "The energy of the slab with one adsorbate, less those of the relaxed clean slab and the free adsorbate, so that a negative one means binding. It has no zero-point, thermal or spin–orbit term.", "method": "Plane-wave PAW DFT, with a dipole correction and Gaussian smearing of 0.2 eV, extrapolated to none. r²SCAN+rVV10 relaxed the slabs at a cutoff of 570 eV with a Γ-centred 3×3 mesh. rev-vdW-DF2 and vdW-DF2 each relaxed the lowest structure and its references again, with no search of its own (so a looser form may be lower in it) and with the slab scaled to its own lattice, at 510 eV (570 for vdW-DF2). The free adsorbate is in a box, at Γ with 0.01 eV of smearing. The DFT code's cutoffs are the middle of a smooth edge, and its single points have its search for lower electronic states. The slab's runs have no spin.", "slab": "The slab was cut from the bulk crystal, with 3 atomic layers. The lowest is held at the bulk's places. The best arrangements from annealing with the learned potential PET-MAD-S were at most 0.01 eV lower in DFT. Its cell has 48 Ta and 48 N, and one adsorbate on one side, which is 0.65 per nm².", "search": "The learned potential PET-MAD with D3 and another learned potential proposed poses from 208 starts and 48 further moves. DFT took a few steps in 10 trials, and went on to relax 3. The search was for the whole molecule, and didn't look for its reactions, whose products may lie much lower. Starts were put in contact, so a barrier may lie between the gas and a structure here.", "known_errors": "Against 5 measured energies of small molecules on RuO₂, IrO₂ and TiN, r²SCAN+rVV10 failed our check. It missed them by 0.47 eV on average (41% of their mean), mostly binding too strongly. The other methods' errors in the energies were 31% in rev-vdW-DF2, 17% in vdW-DF2 and 36% in RPBE. None of those adsorbates split or took the slab's atoms. Against the RPA on its own structures, on Cu, Ru, Mo and TiN, r²SCAN+rVV10 bound molecules more strongly by 0.42 eV on average (44%, in 38 cases), and atoms and radicals by 0.45 eV (12%, in 17). rev-vdW-DF2 did so by 21% and 13%. In 70 random cases, two searches that were at least as thorough as this one differed by over 0.05 eV in five (by up to 1.2 eV, or about 50%), and in a sixth only one of them found a minimum with the molecule whole. So a lower structure is missed in a few per cent or more. In 25 cases, 1.3 to 2 times the area moved the energy by 0.02 eV on average (1%), and 0.19 at most. On ten metallic faces two more held layers moved CO's and O's energies by 0.06 eV on average (2%), and by 0.13 at most. ", "notes": ["Real cubic TaN has vacancies. This perfect, thin slab distorts, which lifts one top N in four and lowers the energy by about 0.17 eV for each top Ta. That pattern is this cell's, not a measured one, and an adsorbate can change it.", "The energies here count from a higher, metastable form."], "doubts": ["Some of these results are doubtful; see the notes after them."], "outcome": "No start stayed whole when DFT relaxed it, even one that began with no bond to the surface, so there is no value for the whole adsorbate. The rest is for the lowest product of those starts or of the same at other sites, which needn't be the lowest that there is.", "energy_of_that_product_eV": {"r²SCAN+rVV10": -8.25, "rev-vdW-DF2": -7.44, "vdW-DF2": -7.47}, "in_r²SCAN+rVV10": {"geometry": {"about": "A bond here is a distance within 0.4 Å of the sum of two covalent radii, or 0.3 Å with H.", "binding": "It is split into OS (bonded to the surface's Ta) and 2 × Cl (bonded to the surface's Ta). Within the adsorbate 2 S–Cl bonds opened.", "bonds_to_the_surface": {"adsorbate O (which had bonds to 1 S) to surface Ta (which had 5 N among its neighbours)": {"ang": [1.96], "bond_index_ICOBI": [0.88]}, "adsorbate Cl (which had bonds to 1 S) to surface Ta (which had 5 N among its neighbours)": {"ang": [2.38, 2.38], "bond_index_ICOBI": [0.76, 0.76]}, "adsorbate S (which had bonds to 2 Cl and 1 O) to surface Ta (which had 5 N among its neighbours)": {"ang": [2.44], "bond_index_ICOBI": [0.87]}}, "height_of_its_lowest_O_over_the_outermost_N_ang": 2.02, "its_most_changed_bonds_free_and_adsorbed_ang": {"S–O": [[1.437, 1.679]]}, "largest_move_in_the_slab_but_for_H_ang": {"N": 0.69}}, "rVV10's_term_within_the_whole_eV": -0.44, "bader_charges_e": {"net_on_the_adsorbate's_atoms": -2.32, "at_its_closest_bonds_before_and_after": {"adsorbate O (which had bonds to 1 S)": [-1.23, -1.12], "adsorbate Cl (which had bonds to 1 S)": [-0.27, -0.65], "adsorbate S (which had bonds to 2 Cl and 1 O)": [1.76, 0.09], "surface Ta (which had 5 N among its neighbours)": [1.82, 2.21]}}, "dipole_of_the_free_adsorbate_debye": 1.26, "work_function_clean_and_covered_eV": [3.35, 4.58], "d_band_centre_of_the_clean_site_from_the_fermi_level_eV": {"Ta": 0.56}, "other_relaxed_structures": [{"binding": "It is split into OS (bonded to the surface's Ta) and 2 × Cl (bonded to the surface's Ta). Within the adsorbate 2 S–Cl bonds opened.", "energy_from_the_same_zero_eV": -7.94}], "structure": {"about": "In Å, from the slab's nearest atom, with z along the outward normal.", "cell_ang": [[12.409, 0.0, 0.0], [0.0, 12.409, 0.0], [0.0, 0.0, 26.0]], "adsorbate": ["S -0.18 2.09 2.25", "O -0.15 0.45 1.90", "Cl -2.98 6.03 2.31", "Cl -6.43 2.86 2.29"], "nearest_atoms_of_the_slab": ["Ta 0.00 0.00 0.00", "Ta -3.23 5.99 -0.06", "Ta -6.16 2.97 -0.07", "Ta 0.02 2.88 -0.06", "N 1.67 1.40 0.03", "N -1.68 1.38 -0.23", "N -7.78 1.38 -0.17", "N -4.79 4.56 0.13", "N -1.58 4.52 -0.13", "N -4.66 1.39 0.04", "N 1.46 -1.68 0.11", "N -1.58 7.65 -0.13", "N -4.70 7.66 0.07", "N -1.62 -1.69 -0.08", "N -7.85 4.57 -0.11", "N 1.45 4.54 0.12", "Ta -3.28 -0.25 -0.23", "Ta 3.02 -0.21 -0.28"]}}, "as_the_other_functionals_relaxed_it": {"rev-vdW-DF2": {"lattice_longer_by_percent": 0.4, "bond_from_its_O_to_Ta_ang": 1.97}, "vdW-DF2": {"lattice_longer_by_percent": 2.9, "binding": "It is split into OS (bonded to the surface's Ta) and 2 × Cl (bonded to the surface's Ta). Within the adsorbate 2 S–Cl bonds opened. Within the slab 1 Ta–N bond formed.", "bond_from_its_O_to_Ta_ang": 1.96}}, "orbital_levels_from_the_vacuum_eV": {"about": "An empty level within 1.2 eV of the vacuum is left out.", "r²SCAN+rVV10": {"free_adsorbate": {"highest_filled": -7.91, "lowest_empty": -3.48}}}, "notes_on_the_results": {"doubts": ["An atom of the slab more than 5 Å from the adsorbate moved by 0.6 Å, so the value may depend on the size of the cell."]}, "runs_below": "They are those on the slab with its adsorbate, and any that ran out of memory. The references' had like inputs, and are left out with their warnings. The first steps were stopped after six on purpose, which the DFT code can call a failure.", "run_times": ["run in the DFT code that needed more memory, 13 runs: 126 to 589 s each on 8 vCPUs (AMD EPYC, Intel Xeon).", "relaxations with a learned potential, and not DFT (100 atoms): 46 s on one shared H100.", "search for poses with the learned potential PET-MAD-S 1.6.0 and D3 (100 atoms): 824 s on 16 vCPUs (AMD EPYC).", "r²SCAN+rVV10 first steps from several poses in the DFT code, 4 runs (100 atoms): 1,507 to 3,147 s each on 16 vCPUs (Intel Xeon).", "r²SCAN+rVV10 relaxation, 3 runs (100 atoms): 414 to 2,254 s each on 16 vCPUs (AMD EPYC).", "r²SCAN+rVV10 single point, 2 runs (100 atoms): 509 to 2,361 s each on 16 vCPUs (AMD EPYC, Intel Xeon).", "rev-vdW-DF2 relaxation (100 atoms): 1,293 s on 16 vCPUs (Intel Xeon).", "rev-vdW-DF2 single point (100 atoms): 158 s on 16 vCPUs (Intel Xeon).", "vdW-DF2 relaxation (100 atoms): 1,446 s on 16 vCPUs (Intel Xeon).", "vdW-DF2 single point (100 atoms): 134 s on 16 vCPUs (AMD EPYC)."]}